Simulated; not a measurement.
{"material": "Au(111) on BaO(110) (rock salt structure)", "family": "metal films on oxides and halides", "design": {"metal": "Au(111)", "substrate": "BaO(110)"}, "interface": "Au(111) on BaO(110) (rock salt structure)", "metal_structure": "fcc", "model": "A clean film on a clean face, at 0 K. It is strained to a common cell with at least six of its atoms to a layer, and never to a smaller one or a multiple of that, even where the two lattices match, so it usually meets the face at many different sites. The work of adhesion is the work to part them, or twice the metal's surface energy if that is less. The contact angle follows from it by the Young–Dupré equation.", "method": "r²SCAN+rVV10 with PAW at 450 eV, in the DFT code. The learned potential PET-MAD searched for the face's reconstruction and the film's placing, and DFT relaxed the lowest that it found, with the ceramic's lower half held and the film's outer layers rigid. There is no dipole correction. Each material's crystal and surface energy, and an insulator's band edges, were calculated once beforehand, and aren't among this design's timed runs.", "check_against_measurements": {"summary": "The work of adhesion was compared with published wetting, mostly read at second hand (Harding 1970, Ogino 1973, Li 1992, Gladkikh 2015, and others). Nearly all is of liquid drops, whose works were divided by 0.78, the median ratio of the liquids' measured tensions to the calculated surface energies. On 46 pairs, changes were 0.73 J/m² off, against 0.84 for predicting none, but changes of substrate alone were no better than predicting none, and Fe, Co and Ni on silica came out about 1 J/m² too low. So the least change is supported only for a change of metal. A single contact angle, fitted to all pairs, does better, at 0.60. Pairs that reacted in the laboratory were left out, though some are allowed here, such as Ti on MgO. The angle was not scored, and the height and the barrier are unchecked. Three pairs that were found later, on Y₂O₃ and BaTiO₃, were missed by 0.4 to 0.6 J/m², and leave those figures nearly as they are. Only 16 of the listed crystals were compared, so the rest are unchecked, as are films of Sb, Bi and compounds.", "properties": {"work of adhesion": {"bar": "missed, with an error in a change of 0.73 J/m² where at most 0.45 was allowed, and 73% of signs right where 80% were needed", "least_change_taken_as_resolved": "0.8 J/m²"}}, "failed": {"a work of adhesion's change between two substrates": "an error in a change of 0.68 J/m², against a bar of 0.45 and 0.60 for predicting no change"}}, "work_of_adhesion_J_per_m2": 0.97, "work_to_part_J_per_m2": 0.97, "work_to_part_before_sides_relax_J_per_m2": 1.5, "work_to_part_by_PET_MAD_J_per_m2": 0.55, "given_back_as_sides_relax_J_per_m2": {"film": 0.4, "ceramic": 0.13}, "contact_angle_degrees": 102, "metal_surface_energy_J_per_m2": 1.22, "ceramic_surface_energy_mean_of_both_faces_J_per_m2": 1.03, "first_layer_above_highest_ceramic_atom_angstrom": 2.77, "first_layer_to_nearest_ceramic_atom": {"Au–Ba": {"least_angstrom": 3.2, "mean_angstrom": 3.49, "film_atoms": 18, "film_atoms_near_the_least": 14, "near_means_within_angstrom": 0.35}, "Au–O": {"least_angstrom": 2.07, "mean_angstrom": 3.52, "film_atoms": 18, "film_atoms_near_the_least": 4, "near_means_within_angstrom": 0.35}}, "in_the_top_angstrom_of_a_cell_of_the_bare_face": "1 Ba and 1 O", "area_angstrom2": 129.2, "film_principal_strains": [0.0224, -0.0358], "angle_as_laid_between_film_shortest_in_plane_bond_and_face_shortest_repeat_degrees": 18.1, "k_mesh": [4, 2, 1], "electron_barrier_with_HSE06_edges_eV": 1.72, "ceramic_HSE06_gap_on_its_mesh_eV": 3.27, "barrier_range_over_the_middle_atoms_eV": 0.89, "barrier_definition": "The bulk's HSE06 conduction edge, lined up on the electrostatic potential at the slab's middle atoms, less the slab's r²SCAN+rVV10 Fermi level. The range is the span of those atoms' line-ups. That span is between single sites of a thin, relaxed slab, and isn't the mean's error. In 173 test designs the innermost atoms alone moved the mean by at most about 0.25 eV.", "bulk_HSE06_and_r2SCAN_edges_seconds_on_16_CPUs": 16, "structure_relaxed_by_PET_MAD": {"cell_angstrom": [[-7.803, 0.0, 0.0], [-3.902, -16.553, 0.0], [0.0, 0.0, 28.892]], "elements": ["Ba", "Ba", "Ba", "Ba", "Ba", "Ba", "O", "O", "O", "O", "O", "O", "Ba", "Ba", "Ba", "Ba", "Ba", "Ba", "O", "O", "O", "O", "O", "O", "Ba", "Ba", "Ba", "Ba", "Ba", "Ba", "O", "O", "O", "O", "O", "O", "Ba", "Ba", "Ba", "Ba", "Ba", "Ba", "O", "O", "O", "O", "O", "O", "Ba", "Ba", "Ba", "Ba", "Ba", "Ba", "O", "O", "O", "O", "O", "O", "Au", "Au", "Au", "Au", "Au", "Au", "Au", "Au", "Au", "Au", "Au", "Au", "Au", "Au", "Au", "Au", "Au", "Au", "Au", "Au", "Au", "Au", "Au", "Au", "Au", "Au", "Au", "Au", "Au", "Au", "Au", "Au", "Au", "Au", "Au", "Au", "Au", "Au", "Au", "Au", "Au", "Au", "Au", "Au", "Au", "Au", "Au", "Au", "Au", "Au", "Au", "Au", "Au", "Au", "Au", "Au", "Au", "Au", "Au", "Au", "Au", "Au", "Au", "Au", "Au", "Au", "Au", "Au", "Au", "Au", "Au", "Au"], "positions_angstrom": [[-5.854, -8.216, 5.5], [-5.854, -2.698, 5.5], [-1.952, -8.216, 5.5], [-1.952, -2.698, 5.5], [-5.854, -13.733, 5.5], [-9.756, -13.733, 5.5], [-5.854, -11.352, 5.7], [-5.854, -5.835, 5.7], [-9.756, -11.352, 5.7], [-1.952, -5.835, 5.7], [-1.952, -0.317, 5.7], [-5.854, -0.317, 5.7], [-7.805, -11.027, 7.325], [-7.805, -5.509, 7.325], [-3.903, -11.027, 7.325], [-3.903, -5.509, 7.325], [-7.805, -16.545, 7.325], [-3.903, -16.545, 7.325], [-7.805, -8.291, 7.235], [-7.805, -2.773, 7.235], [-3.903, -8.291, 7.235], [-3.903, -2.773, 7.235], [-7.805, -13.808, 7.235], [-3.903, -13.808, 7.235], [-5.852, -8.277, 9.32], [-5.852, -2.759, 9.32], [-1.951, -8.277, 9.32], [-1.951, -2.759, 9.32], [-5.852, -13.794, 9.32], [-9.754, -13.794, 9.32], [-5.852, -11.036, 9.32], [-5.852, -5.518, 9.32], [-9.754, -11.036, 9.32], [-1.951, -5.518, 9.32], [-1.951, 0.0, 9.32], [-5.852, 0.0, 9.32], [-7.812, -11.035, 11.389], [-7.755, -5.477, 11.293], [-3.914, -11.036, 11.4], [-3.89, -5.466, 11.256], [-7.861, -16.586, 11.289], [-3.924, -16.593, 11.264], [-7.813, -8.259, 11.344], [-7.805, -2.764, 11.279], [-3.916, -8.264, 11.332], [-3.926, -2.741, 11.286], [-7.828, -13.809, 11.36], [-3.926, -13.805, 11.344], [-5.854, -8.128, 13.177], [-5.869, -2.75, 13.126], [-1.975, -7.996, 13.156], [-1.965, -2.754, 13.158], [-5.876, -14.078, 13.191], [-9.793, -13.935, 13.179], [-5.848, -10.83, 13.113], [-5.754, -5.438, 13.185], [-9.776, -11.25, 13.101], [-1.926, -5.508, 12.782], [-1.995, -0.009, 12.781], [-5.974, -0.083, 13.209], [-8.452, -8.52, 16.113], [-13.536, -7.777, 16.346], [-10.808, -6.902, 16.192], [-9.251, -11.128, 15.152], [-14.154, -10.848, 15.183], [-11.455, -9.678, 16.143], [-9.758, -14.206, 16.338], [-14.844, -13.39, 16.262], [-11.963, -12.452, 16.122], [-10.35, -16.92, 15.437], [-15.396, -16.133, 16.061], [-12.52, -15.226, 16.179], [-11.086, -19.7, 16.154], [-16.082, -18.894, 16.128], [-13.243, -17.934, 16.174], [-11.766, -22.405, 15.963], [-16.779, -21.658, 15.354], [-13.995, -20.756, 16.16], [-10.042, -8.701, 18.574], [-7.328, -7.796, 18.679], [-12.267, -6.815, 18.674], [-10.674, -11.371, 18.492], [-7.858, -10.783, 17.501], [-12.987, -9.606, 18.57], [-11.408, -14.129, 18.646], [-8.568, -13.208, 18.709], [-13.565, -12.297, 18.627], [-11.998, -16.914, 18.546], [-9.254, -16.04, 18.509], [-14.226, -15.1, 18.598], [-12.712, -19.688, 18.604], [-9.886, -18.756, 18.574], [-14.874, -17.852, 18.601], [-13.33, -22.445, 18.569], [-10.518, -21.534, 18.463], [-15.586, -20.637, 18.522], [-11.748, -8.407, 21.025], [-8.93, -7.488, 21.025], [-6.113, -6.568, 21.025], [-12.398, -11.166, 21.025], [-9.581, -10.246, 21.025], [-6.763, -9.327, 21.025], [-13.049, -13.925, 21.025], [-10.231, -13.005, 21.025], [-7.413, -12.086, 21.025], [-13.699, -16.684, 21.025], [-10.881, -15.764, 21.025], [-8.063, -14.844, 21.025], [-14.349, -19.443, 21.025], [-11.532, -18.523, 21.025], [-8.714, -17.603, 21.025], [-15.0, -22.201, 21.025], [-12.182, -21.282, 21.025], [-9.364, -20.362, 21.025], [-8.425, -9.02, 23.392], [-13.41, -8.1, 23.392], [-10.592, -7.181, 23.392], [-9.075, -11.779, 23.392], [-14.06, -10.859, 23.392], [-11.242, -9.94, 23.392], [-9.725, -14.538, 23.392], [-14.711, -13.618, 23.392], [-11.893, -12.699, 23.392], [-10.376, -17.297, 23.392], [-15.361, -16.377, 23.392], [-12.543, -15.458, 23.392], [-11.026, -20.056, 23.392], [-16.011, -19.136, 23.392], [-13.193, -18.216, 23.392], [-11.676, -22.814, 23.392], [-16.662, -21.895, 23.392], [-13.844, -20.975, 23.392]]}, "structure_relaxed_by_DFT": {"cell_angstrom": [[-7.803, 0.0, 0.0], [-3.902, -16.553, 0.0], [0.0, 0.0, 28.892]], "elements": ["Ba", "Ba", "Ba", "Ba", "Ba", "Ba", "O", "O", "O", "O", "O", "O", "Ba", "Ba", "Ba", "Ba", "Ba", "Ba", "O", "O", "O", "O", "O", "O", "Ba", "Ba", "Ba", "Ba", "Ba", "Ba", "O", "O", "O", "O", "O", "O", "Ba", "Ba", "Ba", "Ba", "Ba", "Ba", "O", "O", "O", "O", "O", "O", "Ba", "Ba", "Ba", "Ba", "Ba", "Ba", "O", "O", "O", "O", "O", "O", "Au", "Au", "Au", "Au", "Au", "Au", "Au", "Au", "Au", "Au", "Au", "Au", "Au", "Au", "Au", "Au", "Au", "Au", "Au", "Au", "Au", "Au", "Au", "Au", "Au", "Au", "Au", "Au", "Au", "Au", "Au", "Au", "Au", "Au", "Au", "Au", "Au", "Au", "Au", "Au", "Au", "Au", "Au", "Au", "Au", "Au", "Au", "Au", "Au", "Au", "Au", "Au", "Au", "Au", "Au", "Au", "Au", "Au", "Au", "Au", "Au", "Au", "Au", "Au", "Au", "Au", "Au", "Au", "Au", "Au", "Au", "Au"], "positions_angstrom": [[-5.854, -8.216, 5.5], [-5.854, -2.698, 5.5], [-1.952, -8.216, 5.5], [-1.952, -2.698, 5.5], [-5.854, -13.733, 5.5], [-9.756, -13.733, 5.5], [-5.854, -11.352, 5.7], [-5.854, -5.835, 5.7], [-9.756, -11.352, 5.7], [-1.952, -5.835, 5.7], [-1.952, -0.317, 5.7], [-5.854, -0.317, 5.7], [-7.805, -11.027, 7.325], [-7.805, -5.509, 7.325], [-3.903, -11.027, 7.325], [-3.903, -5.509, 7.325], [-7.805, -16.545, 7.325], [-3.903, -16.545, 7.325], [-7.805, -8.291, 7.235], [-7.805, -2.773, 7.235], [-3.903, -8.291, 7.235], [-3.903, -2.773, 7.235], [-7.805, -13.808, 7.235], [-3.903, -13.808, 7.235], [-5.852, -8.277, 9.32], [-5.852, -2.759, 9.32], [-1.951, -8.277, 9.32], [-1.951, -2.759, 9.32], [-5.852, -13.794, 9.32], [-9.754, -13.794, 9.32], [-5.852, -11.036, 9.32], [-5.852, -5.518, 9.32], [-9.754, -11.036, 9.32], [-1.951, -5.518, 9.32], [-1.951, 0.0, 9.32], [-5.852, 0.0, 9.32], [-7.809, -11.036, 11.332], [-7.758, -5.479, 11.251], [-3.919, -11.04, 11.345], [-3.898, -5.466, 11.214], [-7.851, -16.579, 11.262], [-3.917, -16.588, 11.236], [-7.82, -8.253, 11.38], [-7.797, -2.768, 11.287], [-3.935, -8.254, 11.352], [-3.925, -2.745, 11.297], [-7.818, -13.807, 11.383], [-3.898, -13.812, 11.352], [-5.878, -8.173, 13.18], [-5.868, -2.757, 13.072], [-2.004, -7.93, 13.158], [-1.964, -2.76, 13.166], [-5.851, -14.078, 13.187], [-9.773, -13.901, 13.191], [-5.839, -10.891, 13.093], [-5.733, -5.463, 13.173], [-9.789, -11.231, 13.032], [-1.921, -5.442, 12.764], [-1.987, -0.01, 12.776], [-5.962, -0.078, 13.195], [-8.404, -8.468, 16.124], [-13.515, -7.725, 16.344], [-10.805, -6.952, 16.221], [-9.252, -10.868, 15.003], [-14.137, -11.041, 15.125], [-11.539, -9.727, 16.17], [-9.779, -14.37, 16.354], [-14.866, -13.497, 16.28], [-11.912, -12.531, 16.138], [-10.388, -16.99, 15.342], [-15.418, -16.218, 16.105], [-12.528, -15.287, 16.182], [-11.053, -19.693, 16.155], [-16.101, -18.962, 16.135], [-13.253, -17.993, 16.209], [-11.712, -22.372, 16.03], [-16.703, -21.67, 15.237], [-13.994, -20.795, 16.182], [-10.015, -8.717, 18.533], [-7.321, -7.777, 18.638], [-12.255, -6.822, 18.643], [-10.707, -11.363, 18.476], [-7.916, -10.834, 17.368], [-13.006, -9.594, 18.554], [-11.435, -14.107, 18.602], [-8.595, -13.206, 18.644], [-13.622, -12.27, 18.556], [-11.991, -16.913, 18.53], [-9.246, -16.042, 18.571], [-14.218, -15.106, 18.578], [-12.701, -19.694, 18.566], [-9.882, -18.754, 18.546], [-14.879, -17.862, 18.561], [-13.334, -22.45, 18.539], [-10.507, -21.523, 18.486], [-15.581, -20.644, 18.524], [-11.744, -8.409, 20.918], [-8.926, -7.489, 20.918], [-6.108, -6.57, 20.918], [-12.394, -11.168, 20.918], [-9.576, -10.248, 20.918], [-6.758, -9.328, 20.918], [-13.044, -13.926, 20.918], [-10.226, -13.007, 20.918], [-7.408, -12.087, 20.918], [-13.694, -16.685, 20.918], [-10.876, -15.766, 20.918], [-8.059, -14.846, 20.918], [-14.345, -19.444, 20.918], [-11.527, -18.525, 20.918], [-8.709, -17.605, 20.918], [-14.995, -22.203, 20.918], [-12.177, -21.284, 20.918], [-9.359, -20.364, 20.918], [-8.42, -9.022, 23.286], [-13.405, -8.102, 23.286], [-10.588, -7.183, 23.286], [-9.07, -11.781, 23.286], [-14.056, -10.861, 23.286], [-11.238, -9.942, 23.286], [-9.72, -14.54, 23.286], [-14.706, -13.62, 23.286], [-11.888, -12.7, 23.286], [-10.371, -17.298, 23.286], [-15.356, -16.379, 23.286], [-12.538, -15.459, 23.286], [-11.021, -20.057, 23.286], [-16.006, -19.138, 23.286], [-13.189, -18.218, 23.286], [-11.671, -22.816, 23.286], [-16.657, -21.897, 23.286], [-13.839, -20.977, 23.286]]}, "run_times": ["search of a film's placings with PET-MAD (132 atoms): 140 s on 16 vCPUs (AMD EPYC).", "r²SCAN+rVV10 relaxation of a slab, 5 runs (60 to 132 atoms): 75 to 1,800 s each on 16 vCPUs (AMD EPYC, Intel Xeon).", "r²SCAN+rVV10 levels of a slab (132 atoms): 219 s on 16 vCPUs (Intel Xeon)."]}